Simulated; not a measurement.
{"formula": "Ca2PbO4", "space_group": "Pbam", "property": "spin–orbit splittings at the band edges", "method": {"name": "r²SCAN with spin–orbit coupling", "program": "dft", "known_error": "In our tests on 11 semiconductors with no atom heavier than tellurium, r²SCAN's split-off energies were typically 5% under the measured ones (in Carrier and Wei, arXiv:cond-mat/0403409), while its gaps are usually too narrow, and its spin splittings have had only one test against measurement (Sakano et al., arXiv:1205.3005)."}, "notes": ["The bands, and so the gap, were made self-consistent with spin–orbit coupling, with no atom moved.", "The crystal has an inversion, which with time reversal keeps every level twofold, so no band's spins are split.", "Coordinates of k are in the reciprocal axes of the conventional cell.", "The remaining notes are on the crystal's structure and ground state.", "The gap in r²SCAN is typically 20 to 30% too narrow, by our tests."], "values": {"r²SCAN_gap_without_the_coupling_eV": 1.96, "r²SCAN_gap_with_the_coupling_eV": 1.97, "valence_top_at": "zone-boundary point k = (0, 0, 0.5)", "conduction_bottom_at": "Γ", "valence_spin_splitting_meV": 0, "valence_spin_splitting_coefficient_α_eV_Å": 0, "conduction_spin_splitting_meV": 0, "conduction_spin_splitting_coefficient_α_eV_Å": 0}, "measured": ["Measured: band gap 2.94 eV (orthorhombic, powder).", "Measured: optical gap 2.94 eV (from a Tauc plot, at an unstated temperature, by diffuse reflectance, on a powder)."], "structure": {"cell": {"a": 5.833, "b": 9.781, "c": 3.387}, "sites": [["Ca", "4g", 0.0723, 0.3184, 0], ["Pb", "2b", 0, 0, 0.5], ["O", "4g", 0.2397, 0.0479, 0], ["O", "4h", 0.1399, 0.7995, 0.5]], "relaxed_in": "r²SCAN", "starting_structure": "a measured one from the Crystallography Open Database"}, "ground_state": {"method": "r²SCAN", "program": "dft", "energy_above_hull_meV_per_atom": 0, "magnetic_order": "none"}, "notes_on_the_results": {"notes": ["Without the coupling, neither edge is a threefold level that lies clear of the other bands, so no split-off energy is given."]}, "run_times": {"this_property": ["r²SCAN+SOC single point with band energies (14 atoms, 48 k-points, with a search for the band edges over many further k-points): 11 s on 16 vCPUs (AMD EPYC)."]}}